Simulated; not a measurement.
{"formula": "SnMo6S8", "space_group": "R-3", "property": "band gap", "method": {"name": "HSE06, without phonons or spin–orbit coupling", "program": "dft", "known_error": "In our tests HSE06 closed several narrow gaps, of up to 0.3 eV, and an optical one of 0.75 eV. A zero can also be false where the real crystal has a lower symmetry."}, "notes": ["The calculation keeps the crystal's symmetry, so it could miss a gap that needs orbitals or charges to order, or atoms to pair."], "values": {"band_gap_eV": 0.0, "band_gap_with_spin_orbit_eV": null}, "measured": ["Measured: band gap 0 eV (a metal, no gap)."], "structure": {"cell": {"a": 9.272, "c": 11.415}, "sites": [["Sn", "3a", 0, 0, 0], ["Mo", "18f", 0.0141, 0.1719, 0.4031], ["S", "6c", 0, 0, 0.2418], ["S", "18f", 0.0085, 0.3774, 0.2516]], "relaxed_in": "r²SCAN", "starting_structure": "a calculated one from the Materials Project"}, "ground_state": {"method": "r²SCAN", "program": "dft", "energy_above_hull_meV_per_atom": 29, "band_gap_eV": 0.0, "band_gap_with_spin_orbit_eV": 0.0, "magnetic_order": "none"}, "notes_on_the_results": {"notes": ["HSE06 with spin–orbit coupling wasn't run, since so plain a metal would have no gap with it either.", "The remaining notes are on the crystal's structure and ground state.", "The ground state's Fermi level lies about 0.3 eV below a gap of about 1.0 eV, with 2 holes between them for every 15 atoms."]}, "run_times": {"this_property": ["HSE06 single point with band energies (15 atoms, 54 k-points, bands at 4 k-points): 1.9 min on 16 vCPUs (AMD EPYC).", "HSE06 single point (15 atoms, 54 k-points): 29 s on 16 vCPUs (AMD EPYC).", "Together these used 39 vCPU-minutes."]}}